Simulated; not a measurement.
{"formula": "ZrGeTe4", "space_group": "Cmc2_1", "property": "relaxed structure and ground state", "method": {"name": "PBE+D3", "program": "dft", "in_general": "The crystal is relaxed with density functional theory in a plane-wave PAW code, using PBE+D3, with spin. That is PBE, a GGA functional, with the D3(BJ) correction for dispersion forces. DFT starts from a learned potential's guess (PET-MAD or PET-OMat) where that lies near the starting structure, and from the starting structure too where the guess goes far. A few collinear magnetic orders are tried wherever a moment survives, and the relaxation keeps the starting symmetry unless such an order lowers it. All this is at 0 K, for perfectly ordered crystals, without zero-point energy, spin–orbit coupling or a Hubbard U.", "caveats": ["Spin–orbit coupling, which is left out, may narrow or close this gap. In our tests on 257 tellurides, pooled over methods from PBE and r²SCAN to hybrids and G₀W₀, it took 0.2 eV off the gap in the median, and up to 0.6."]}, "structure": {"cell": {"a": 3.965, "b": 15.691, "c": 10.928}, "sites": [["Zr", "4a", 0, 0.1495, 0], ["Ge", "4a", 0, 0.2715, 0.1897], ["Te", "4a", 0, 0.116, 0.7263], ["Te", "4a", 0, 0.2193, 0.4267], ["Te", "4a", 0, 0.4009, 0.6907], ["Te", "4a", 0, 0.4888, 0.4699]], "relaxed_in": "PBE+D3", "starting_structure": "a measured one from the Crystallography Open Database", "before_relaxation": {"space_group": "Cmc2_1", "cell": {"a": 3.979, "b": 15.93, "c": 10.996}, "sites": [["Zr", "4a", 0, 0.1516, 0], ["Ge", "4a", 0, 0.2722, 0.1904], ["Te", "4a", 0, 0.1187, 0.7267], ["Te", "4a", 0, 0.221, 0.4236], ["Te", "4a", 0, 0.4, 0.6875], ["Te", "4a", 0, 0.4846, 0.4709]]}}, "values": {"volume_Å3_per_atom": 28.33, "density_g_per_cm3": 6.59, "formation_energy_eV_per_atom": -0.519, "band_gap_eV": 0.14, "least_direct_gap_eV": 0.21, "magnetic_order": "none"}, "measured": ["Measured at 150 K: a = 3.979 Å, b = 15.930 Å and c = 10.996 Å (Lee et al., Acta Crystallographica E, 2007; COD 2215468). The relaxed volume is 2.5% smaller. In the measured cell, the relaxed fractional coordinates put every atom within 0.07 Å of its measured place."], "notes_on_the_results": {"notes": ["Relaxed ZrGeTe₄: space group Cmc2_1, 12 atoms in the primitive cell, 28.33 Å³ per atom, 6.59 g/cm³", "Neighbours: Zr has 1 Ge at 2.82 Å and 7 Te at 2.96 to 3.04 Å. Ge has 5 Te (2 at 2.69, 1 at 2.72 and 2 at 3.35 Å) and 1 Zr at 2.82 Å [2 more Te at 3.49 Å]. Te1 has 2 Ge at 2.69 Å (95° apart) and 1 Zr at 3.04 Å. Te2 has 1 Ge at 2.72 Å and 2 Zr at 2.97 Å. Te3 has 1 Te at 2.78 Å, 2 Zr at 2.98 Å and 2 Ge at 3.35 Å. Te4 has 1 Te at 2.78 Å and 2 Zr at 2.96 Å. The shortest Zr–Zr distance is 3.97 Å and Ge–Ge 3.97 Å.", "The strongest bonds, judged by their lengths, form layers, and the shortest contact between those is Te–Te at 3.51 Å.", "DFT ends in this structure both from the starting structure and from a learned potential's guess.", "Formation energy: −0.519 eV per atom, from hcp Zr (space group P6_3/mmc), Ge (space group Fd-3m) and trigonal Te (space group P3_121).", "Magnetism: no moments survive from a start with parallel spins.", "Band gap (PBE+D3): 0.14 eV, indirect, from the zone-boundary point k = (0, 1, 0) to the zone-boundary point k = (0, 0, 0.5). The least direct gap is 0.21 eV, at the zone-boundary point k = (0, 1, 0). Spin–orbit coupling, which is left out, may narrow or close this gap. In our tests on 257 tellurides, pooled over methods from PBE and r²SCAN to hybrids and G₀W₀, it took 0.2 eV off the gap in the median, and up to 0.6. Here k is in the reciprocal axes of the conventional cell."]}, "run_times": {"this_calculation": ["PBE+D3 single point, 6 runs (12 atoms): from 12 s (40 k-points, light settings) to 28 s (48 k-points, spin-polarised) on 4 vCPUs, summing to 2.3 min.", "PBE+D3 relaxation, 3 runs (12 atoms): from 17 s (48 k-points, 6 steps) to 37 s (48 k-points, 4 steps) on 4 vCPUs, summing to 91 s.", "PBE+D3 relaxation (12 atoms, 120 k-points, 2 steps): 9 s on 16 vCPUs (AMD EPYC).", "PBE+D3 single point with band energies (12 atoms, 80 k-points, bands at 99 k-points): 15 s on 16 vCPUs (AMD EPYC).", "PBE+D3 single point with band energies (12 atoms, 80 k-points, bands at 18 k-points): 30 s on 4 vCPUs (Intel Xeon).", "s-dftd3, D3 dispersion energies at several volumes (12 atoms): 1 s on 4 vCPUs (AMD EPYC).", "Together these used 24 vCPU-minutes."]}}